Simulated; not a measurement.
{"formula": "La2MnPd3P4", "space_group": "P-4m2", "property": "magnetic ground state among collinear orders", "method": {"name": "r²SCAN", "program": "dft", "known_error": "On metals of V to Ni other than oxides and halides in our tests, it told rightly whether a magnet has a net moment or is an antiferromagnet in 82 of 96, made strong magnets' net moments 14% too large on average, and gave moments to 13 of 22 that have no magnetic order. Its competing phases and elements may have used any of our builds. Put on one zero, their energies agreed within 0.13 meV per atom in nine of ten, but about one magnetic run in fifty ended in another state."}, "notes": ["The moments are spins alone, and a site's is that within a sphere whose radius is about 0.4 of its atom's shortest bond.", "Plain r²SCAN's moments in the antiferromagnetic metals that we tested were about right where the measured ones are large, but 1 to 2 μB too high where those are about 2 μB or less. Plain r²SCAN also gives moments, small or large, to many metals that have no magnetic order."], "caution": "Some of these results are doubtful; see the notes after them.", "structure": {"cell": {"a": 4.318, "c": 9.731}, "sites": [["La", "2g", 0, 0.5, 0.2608], ["Mn", "1a", 0, 0, 0], ["Pd", "1b", 0.5, 0.5, 0], ["Pd", "2g", 0, 0.5, 0.6112], ["P", "1c", 0.5, 0.5, 0.5], ["P", "1d", 0, 0, 0.5], ["P", "2g", 0, 0.5, 0.8664]], "relaxed_in": "r²SCAN", "starting_structure": "a calculated one from the Alexandria database"}, "values": {"magnetic_order": "antiferromagnetic", "kind_of_order_is_decided_in_this_method": true, "net_moment_μB_per_formula_unit": 0.0, "site_moments_μB": {"Mn": [3.75, -3.75]}, "list_of_orders": [{"order": "the ground state's order (spins opposed in all of the Mn–Mn pairs at 4.32 Å and all at 9.72 Å)", "energy_meV_per_magnetic_atom": -48}, {"order": "spins opposed in all of the Mn–Mn pairs at 4.32 Å and none at 9.72 Å", "energy_meV_per_magnetic_atom": -42}, {"order": "spins opposed in half of the Mn–Mn pairs at 4.32 Å and all at 9.72 Å", "energy_meV_per_magnetic_atom": -13.0}, {"order": "spins opposed in half of the Mn–Mn pairs at 4.32 Å and none at 9.72 Å", "energy_meV_per_magnetic_atom": -11.4}, {"order": "parallel spins", "energy_meV_per_magnetic_atom": 0}]}, "ground_state": {"method": "r²SCAN", "program": "dft", "energy_above_hull_meV_per_atom": 52}, "notes_on_the_results": {"notes": ["By their coarse meshes of k-points, the list's energies can be several meV off.", "Spins are opposed in all of the Mn–Mn pairs at 4.32 Å and in none at 6.11 Å. The spins form alternating (111) layers, 2.9 Å apart.", "This is the lowest state found from six collinear starts. The list's distances and energies, per Mn, are from rougher runs with fewer k-points, on the structure relaxed from parallel spins. With the two compared states relaxed and with the full k-points, this state lies 36 meV per Mn below parallel spins. The list leaves out further states, from +11.7 up."]}}